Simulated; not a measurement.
{"formula": "LiAgGeO3", "space_group": "Pnma", "property": "refractive index and optical absorption", "method": {"name": "r²SCAN by independent particles, moved to HSE06's gap, without excitons, local fields, phonons or spin–orbit coupling", "program": "dft", "known_error": "In our tests on 54 crystals with direct gaps over 1.2 eV, it missed the refractive index measured below the gap by 3% on average, while Abbe numbers were about a quarter too high, and absorption near the edge was often only half the measured."}, "notes": ["The onsets share the error of HSE06's gap. In our tests on 80 compounds of Cu or Ag, HSE06 missed the measured gap by 0.35 eV on average, and was usually too narrow.", "The remaining notes are on the crystal's structure and ground state.", "r²SCAN puts Cu's and Ag's filled d levels too high, so such a compound's gap is typically 0.8 to 1.5 eV too narrow, and can close."], "caution": "Some of these results are doubtful; see the notes after them.", "values": {"refractive_index_at_long_wavelengths": 2.07, "electronic_permittivity": 4.27, "refractive_index_at_589_nm": 2.13, "refractive_index_at_589_nm_by_polarisation": {"along a": 2.07, "along b": 2.19, "along c": 2.13}, "birefringence_at_long_wavelengths": 0.1, "birefringence_at_589_nm": 0.116, "abbe_number": null, "onset_of_direct_absorption_at_1_per_μm_eV": 3.61, "onset_above_band_gap_eV": 1.11, "onset_of_direct_absorption_at_10_per_μm_eV": 4.53, "direct_absorption_at_589_nm_per_μm": 0, "efficiency_of_an_ideal_solar_cell_0.5_μm_thick_by_direct_absorption_percent": 0.8}, "structure": {"cell": {"a": 10.582, "b": 2.892, "c": 8.5}, "sites": [["Li", "4c", 0.2194, 0.25, 0.1758], ["Ag", "4c", 0.1155, 0.25, 0.4818], ["Ge", "4c", 0.0413, 0.25, 0.8505], ["O", "4c", 0.0484, 0.25, 0.2457], ["O", "4c", 0.1748, 0.25, 0.7201], ["O", "4c", 0.4007, 0.25, 0.4858]], "relaxed_in": "r²SCAN", "starting_structure": "a calculated one from the Open Quantum Materials Database"}, "ground_state": {"method": "r²SCAN", "program": "dft", "energy_above_hull_meV_per_atom": 61, "magnetic_order": "none"}, "notes_on_the_results": {"notes": ["Every transition is moved up by 1.04 eV, which makes the least direct gap 3.25 eV, as in HSE06. The band gap in HSE06 is 2.50 eV, and without phonons nothing is absorbed between the two.", "The transition across r²SCAN's least direct gap, at Γ, is forbidden or nearly so: its Kane energy 2|p|²/m is under 0.01 eV. The first transition at that point whose mean Kane energy is 1 eV or more lies 1.32 eV higher.", "Direct absorption that is under 1 per μm, but can still matter in a thick piece, begins at the least direct gap of 3.25 eV.", "Some polarisation reaches 1 per μm at 3.41 eV, and at 3.93 eV all of them do, a spread of 0.52 eV. By axis, it is first reached at 3.41 eV along a, 3.47 eV along b and 3.93 eV along c.", "Up to 10 eV, the mean ε₂, smoothed by 0.1 eV, has peaks of 5.6 at 5.5 eV and 4.7 at 6.8 eV.", "The mean index rises by 0.0499 from 656 to 486 nm, for an Abbe number of 22.6, which doesn't count, since with phonons the crystal would absorb some of that light across its indirect gap.", "Sunlight (AM1.5G) offers 6.2 mA/cm² above the band gap of 2.50 eV, of which a film 500 nm thick on a mirror, with no reflection at its front, absorbs 0.4 by direct transitions. With only the radiative loss of a perfect absorber with that gap, a film's efficiency would be 0.8%. With so indirect a gap a real film also absorbs with a phonon's help, as silicon does, and could be far more efficient."]}, "run_times": {"this_property": ["HSE06 single point with band energies (24 atoms, 48 k-points, bands at 3 k-points): 38 s on 16 vCPUs (Intel Xeon).", "r²SCAN single point with independent-particle optics (24 atoms, 72 k-points, 170 bands, k·p interpolation between the k-points): 43 s on 4 vCPUs (AMD EPYC).", "r²SCAN single point with independent-particle optics (24 atoms, 72 k-points, 1 k-point for the optics, 33 empty bands): 15 s on 4 vCPUs (AMD EPYC).", "Together these used 14 vCPU-minutes."]}}